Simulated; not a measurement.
{"formula": "Rb3Li2HgF8", "space_group": "P-3m1", "property": "magnetic ordering temperature, exchange couplings and magnons", "method": {"name": "r²SCAN linear response, with a classical Monte Carlo", "program": "The DFT code and UppASD 6.0.2"}, "notes": ["These values belong to the calculated collinear order, which may well not be the real one, and another order would have others.", "The spins are turned slightly, with all the electrons free to relax, and the energy is mapped on E = −Σ J e·e over pairs of unit vectors, so a positive J favours parallel spins.", "The Curie–Weiss temperature is much rougher than an ordering temperature, and can have the wrong sign where couplings compete.", "A coupling's neighbours are the number of such pairs that an atom of its first site has, on average.", "An element's sites are numbered as they come in the structure.", "The values leave out spin–orbit coupling.", "The remaining notes are on the crystal's structure and ground state.", "Without a U, r²SCAN can turn an insulating oxide or halide with moments into a metal.", "r²SCAN can give a metal moments that are too large, or that the real one lacks, and can choose the wrong order."], "caution": "Some of these results are doubtful; see the notes after them.", "values": {"curie_temperature_K": 61, "mean_field_temperature_K": 87, "curie_weiss_temperature_K": 57, "model_keeps_the_order": true, "magnon_bandwidth_meV": 388, "spin_wave_stiffness_meV_Å2": 404, "exchange_stiffness_pJ_per_m": 0.68, "mean_spins_with_what_they_induce_μB": {"Hg": 0.68, "F1": 0.16}, "chief_couplings": [{"pair": "F1–F1", "distance_Å": 3.44, "neighbours": 3, "J_meV": 2.7}, {"pair": "F1–F1", "distance_Å": 5.95, "neighbours": 6, "J_meV": -0.12}, {"pair": "Hg–F1", "distance_Å": 5.18, "neighbours": 6, "J_meV": 4.21}, {"pair": "Hg–F1", "distance_Å": 5.18, "neighbours": 6, "J_meV": -0.61}, {"pair": "Hg–F1", "distance_Å": 7.89, "neighbours": 6, "J_meV": 0.27}, {"pair": "Hg–F1", "distance_Å": 7.89, "neighbours": 6, "J_meV": -0.04}, {"pair": "Hg–Hg", "distance_Å": 5.95, "neighbours": 6, "J_meV": 0.83}, {"pair": "Hg–Hg", "distance_Å": 7.77, "neighbours": 2, "J_meV": 0.23}]}, "structure": {"cell": {"a": 5.95, "c": 7.766}, "sites": [["Rb", "1a", 0, 0, 0], ["Rb", "2d", "1/3", "2/3", 0.3368], ["Li", "2d", "1/3", "2/3", 0.7764], ["Hg", "1b", 0, 0, 0.5], ["F", "2d", "1/3", "2/3", 1], ["F", "6i", 0.1699, 0.8301, 0.6719]], "relaxed_in": "r²SCAN", "starting_structure": "a calculated one from the Alexandria database"}, "ground_state": {"method": "r²SCAN", "program": "dft", "energy_above_hull_meV_per_atom": 64, "magnetic_order": "ferromagnetic"}, "notes_on_the_results": {"notes": ["No d or f shell in it has a moment of over 0.25 μB, so the model takes the atoms with the largest moments for its spins. Such moments needn't act as rigid spins, so its temperatures may be far off.", "An oxide or a halide without a gap is often a false metal, whose couplings can be far from the real crystal's.", "In this calculation it is a metal.", "All of one atom's couplings add up to: Hg +27.8, F1 +19.1 meV. The model fades them out between 12 and 24 Å, and each sum is of the faded ones, though the chief couplings are given whole.", "In the model this order is stable against every small turn, so no spiral, canting or other order lies lower.", "Moments this small change their size as they turn, which the model leaves out, so the temperatures may be wrong by a factor of two or more.", "The magnons are from linear spin-wave theory without anisotropy. Their stiffness is the geometric mean of three principal values that run from 300 to 470 meV Å². The higher magnons would be broadened by the electrons' spin flips. The model holds these small moments at a fixed size, so its magnons may be far off.", "The response is on a k-mesh of 525 points, with a smearing of 0.1 eV.", "A metal's distant couplings converge slowly. In our test on 142 metals of up to 16 atoms, by the force theorem, a k-mesh 1.5 times as fine, with the couplings faded out by 36 Å, changed the mean-field temperature by a median 1%. It changed those stiffnesses and magnon speeds that we would give as values by a median 3%, and one in ten by over 14%, and it reversed the order's stability against small turns in 9 of the metals.", "The remaining notes are on the crystal's structure and ground state.", "The Hg ions lie on a symmetry axis and, by a rough count from the net moment, may have their d level partly filled. Uniform strains that split it led to no clearly lower state, but no run started from a Jahn–Teller distortion that alternates from ion to ion. So r²SCAN could have missed a gap that needs such a distortion, or an order of the orbitals or charges.", "The ground state's Fermi level lies less than 0.1 eV below a gap of about 4.4 eV, with 1 hole between them for every 14 atoms."]}, "run_times": {"this_property": ["r²SCAN single point with exchange couplings (14 atoms, 525 k-points, spin-polarised): 7.6 min on 8 vCPUs (Intel Xeon).", "UppASD, classical Heisenberg Monte Carlo temperature scan with the model's ground state and spin waves (3 spins and 1,101 couplings per cell, supercells of some thousands of spins): 2.9 min on 2 vCPUs (AMD EPYC).", "Together these used 66 vCPU-minutes."]}}